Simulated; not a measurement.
{"formula": "Sr2Cu2ZrSe5", "space_group": "C2/m", "property": "effective masses", "method": {"name": "r²SCAN without spin–orbit coupling or phonons, as the bare bands' conductivity masses, averaged over each edge's carriers at 300 K", "program": "The DFT code and BoltzTraP2 26.3.1"}, "notes": ["A carrier's mass is the harmonic mean over directions.", "The distance to the next band is the least at one k-point, among the states within 0.1 eV of the edge.", "Coordinates of k are in the reciprocal axes of the conventional cell.", "The remaining notes are on the crystal's structure and ground state.", "r²SCAN puts Cu's and Ag's filled d levels too high, so such a compound's gap is typically 0.6 to 1.1 eV too narrow, and can close."], "caution": "Some of these results are doubtful; see the notes after them.", "values": {"electron_mass_mₑ": 0.47, "electron_masses_by_direction_mₑ": {"along b": 0.25, "at 15° from [10−1]": 0.47, "at 7° from [101]": 3.4}, "electron_density_of_states_mass_mₑ": 0.64, "effective_density_of_conduction_states_at_300_K_per_cm3": 1.3e+19, "conduction_bottom_at": "zone-boundary point k = (1, 0, 0)", "distance_to_the_next_conduction_band_eV": 1.17, "hole_mass_mₑ": 0.73, "hole_masses_by_direction_mₑ": {"along b": 0.42, "at 4° from c": 0.89, "at 4° from the normal to the bc plane": 1.6}, "hole_density_of_states_mass_mₑ": 0.83, "effective_density_of_valence_states_at_300_K_per_cm3": 1.9e+19, "valence_top_at": "Γ", "distance_to_the_next_valence_band_eV": 0.0}, "structure": {"cell": {"a": 13.59, "b": 4.043, "c": 9.511, "beta": 116.08}, "sites": [["Sr", "4i", 0.1717, 0, 0.7013], ["Cu", "4i", 0.4467, 0, 0.7157], ["Zr", "2a", 0, 0, 0], ["Se", "2d", 0, 0.5, 0.5], ["Se", "4i", 0.1555, 0, 0.3023], ["Se", "4i", 0.3809, 0, 0.0545]], "relaxed_in": "r²SCAN", "starting_structure": "a calculated one, made by putting other elements into a structure from the Materials Project or the Crystallography Open Database and relaxing it with the learned potential PET-OMat"}, "ground_state": {"method": "r²SCAN", "program": "dft", "energy_above_hull_meV_per_atom": 7, "magnetic_order": "none"}, "notes_on_the_results": {"notes": ["The gap of these bands, 0.16 eV, is well under HSE06's with spin–orbit coupling, 0.56, so a light band's mass is probably too light."], "on_the_method": {"known_error": "These bands' gap is far from HSE06's, which our tests don't cover, and a light band's mass can then be off by a factor of two or more."}}, "run_times": {"this_property": ["r²SCAN single point with band energies, 5 runs (10 atoms, 108 k-points): from 7 s (bands at 69 k-points) to 18 s (bands at 286 k-points) on 16 vCPUs (AMD EPYC), summing to 68 s.", "r²SCAN single point with band energies (10 atoms, 108 k-points, bands at 26 k-points): 18 s on 4 vCPUs (AMD EPYC).", "BoltzTraP2, band interpolation and Boltzmann transport (10 atoms, 4 bands, 602 irreducible k-points): 25 s on 4 vCPUs (AMD EPYC).", "Together these used 21 vCPU-minutes."]}}